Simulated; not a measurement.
{"formula": "NbPd3", "space_group": "I4/mmm", "property": "core-level shift in X-ray photoemission", "of": {"line": "Pd 3d", "reference": "palladium, in space group 225"}, "method": {"name": "r²SCAN without spin–orbit coupling, with a core electron lifted to the Fermi level on one atom in a supercell of 36 atoms, and the valence electrons relaxed (ΔSCF). Our own script subtracts the reference crystal's result", "program": "VASP 6.6.1", "known_error": "In our tests on 43 lines of metals it missed the measured shifts by 0.3 eV on average, and Pd's and Pt's in intermetallics were about 0.6 too high."}, "notes": ["The sites of Pd are numbered as the structure lists them, and a value without a site is the mean over its atoms.", "A positive shift is a higher binding energy than the reference's. The initial-state part is from the level's depth in the ground state, and the screening part is positive where the hole is screened less well than in the reference. Satellites, vibrations and surfaces are left out.", "The level's depth is from the crystal's own cell, and the screening part from two runs of the supercell with the same settings, with the hole and without. There the hole's atom is a species of its own, and the others may have softer PAW files.", "The reference was calculated at its measured structure."], "structure": {"cell": {"a": 3.901, "c": 8.027}, "sites": [["Nb", "2a", 0, 0, 0], ["Pd", "2b", 0, 0, 0.5], ["Pd", "4d", 0, 0.5, 0.25]], "relaxed_in": "r²SCAN", "starting_structure": "a measured one from the Crystallography Open Database"}, "values": {"binding_energy_from_the_fermi_level_eV": 336.44, "binding_energy_shift_eV": 1.36, "initial_state_part_eV": 0.87, "screening_part_eV": 0.49, "binding_energy_from_the_fermi_level_by_site_eV": {"Pd1": 336.39, "Pd2": 336.47}, "binding_energy_shift_by_site_eV": {"Pd1": 1.31, "Pd2": 1.39}, "initial_state_part_by_site_eV": {"Pd1": 0.82, "Pd2": 0.9}, "screening_part_by_site_eV": {"Pd1": 0.5, "Pd2": 0.49}, "counted_from": "the Fermi level", "reference_counted_from": "the Fermi level"}, "ground_state": {"method": "r²SCAN", "program": "our DFT code", "energy_above_hull_meV_per_atom": 0, "magnetic_order": "none"}, "run_times": {"this_property": ["VASP, r²SCAN ground state with its core levels, 2 runs: 15 s (1 atom, 24×24×24 k-mesh) and 2.2 min (4 atoms, 3,456 k-points) on 16 vCPUs (AMD EPYC).", "VASP, r²SCAN ΔSCF core-level binding energy from a ground state and a core-hole run, 3 runs: from 4.9 min (27 atoms, 4×4×4 k-mesh) to 8.1 min (36 atoms, 45 k-points) on 16 vCPUs (AMD EPYC), summing to 19 min.", "Together these used 5.8 vCPU-hours.", "Its runs, timed or not, include those on its reference."]}}